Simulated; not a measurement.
{"formula": "Gd2TiO5", "space_group": "P2_1/c", "property": "Bader charges", "method": {"name": "r²SCAN, with Bader's analysis of the density", "program": "our DFT code", "known_error": "In our tests on over 100 crystals, our DFT code's and VASP's mean charges of an element differed by 0.01 e in the median, and by about 0.3 e at most, in perchlorates, where our DFT code's match a calculation with all the electrons."}, "notes": ["Sites are numbered by element in the order of the structure's list, and are given only where an element's atoms differ by 0.05 e or more.", "A Bader charge is not an oxidation state: in a salt it's usually smaller, and in an alloy it also counts how the atoms share the space.", "Our own script averages the atoms' charges, and gives any maximum of the density on a bond between two like atoms of a non-metal or metalloid to those atoms.", "The remaining notes are on the crystal's structure and ground state.", "In a wide-gap oxide of Ti, V, Nb, Ta, Mo or W, the gap in r²SCAN is typically 0 to 15% below the measured edge of absorption, by our tests.", "r²SCAN can choose the wrong magnetic order, or give one to a crystal that really has none."], "caution": "The crystal's structure or ground state is in some doubt; see the notes after the results.", "values": {"mean_charges_e": {"Gd": 2.18, "Ti": 2.22, "O": -1.32}, "charges_of_unlike_sites_e": {"O1": -1.33, "O2": -1.39, "O3": -1.3, "O4": -1.25, "O5": -1.3}, "mean_basin_volumes_Å3": {"Gd": 14.6, "Ti": 8.6, "O": 15.5}}, "structure": {"cell": {"a": 9.495, "b": 7.067, "c": 6.915, "beta": 97.55}, "sites": [["Gd", "4e", 0.0316, 0.1194, 0.228], ["Gd", "4e", 0.349, 0.1442, -0.0283], ["Ti", "4e", 0.2992, 0.6027, -0.0266], ["O", "4e", 0.107, 0.6439, 0.9639], ["O", "4e", 0.1035, 0.1198, 0.9135], ["O", "4e", 0.2803, 0.0711, 0.2724], ["O", "4e", 0.3605, 0.0697, 0.6531], ["O", "4e", 0.4042, 0.6815, 0.4822]], "relaxed_in": "r²SCAN", "starting_structure": "a calculated one from the Materials Project"}, "ground_state": {"method": "r²SCAN", "program": "our DFT code", "energy_above_hull_meV_per_atom": 48, "magnetic_order": "antiferromagnetic", "kind_of_order_is_decided_in_this_method": false}, "notes_on_the_results": {"notes": ["The remaining notes are on the crystal's structure and ground state.", "The crystal's relaxation moved far from the starting structure.", "The crystal lies 48 meV per atom above another structure of this formula, one from the Materials Project in space group Pnma.", "The magnetic order is undecided, since the lowest states are too close to rank with confidence."]}, "run_times": {"this_property": ["Our DFT code, r²SCAN single point with Bader charges (32 atoms, 90 k-points, spin-polarised): 97 s on 16 vCPUs (AMD EPYC)."]}}